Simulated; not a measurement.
{"material": "amorphous SiO₂/largely crystalline HfO₂ with an oxide layer of 50% Dy and 50% Y", "family": "dipole layers between amorphous silica and largely crystalline hafnia", "design": {"dopant": "Dy", "codopant": "Y", "share": 50}, "added_cations_1e14_per_cm2": {"Dy": 3.63, "Y": 3.63}, "method": "Learned potentials made this structure. NEP89 quenched the two films, and PET-MAD relaxed them, and then, with every mass set to 25 u, melted the middle of the stack at 5000 K, held it at 3200 K for 4.5 ps, cooled it to 1400 K in 9 ps and then to 100 K, and relaxed it. r²SCAN in our DFT code at 500 eV (PAW, Γ point, dipole correction) then relaxed it for up to 12 steps, towards 0.12 eV/Å. Atoms tagged 0 stayed where the potentials put them, and those tagged 2 moved as one body. The undoped stacks' and crystalline oxides' values were calculated beforehand in our DFT code, with the same PAW files. A threshold shift is the vacuum step of a blank, which is the same stack with a layer of HfO₂, less this stack's. The learned potential is poor for open 4f shells, so it melted Y in place of Dy, and only the DFT relaxation tells the two apart. There Dy is trivalent, with its 4f electrons held in the core, so their levels are left out of the gap.", "check_against_measurements": "This method missed its check: for six elements, differences between mean shifts were 0.32 V off, where 0.25 was allowed and predicting no change gives 0.44. That supports a large change's direction, and not its size. The other quantities are unchecked. Measured with Dy alone, in other stacks: about −0.25 V from a 1 nm cap, of which an unknown share reached the interface (Van Elshocht et al., Journal of Vacuum Science and Technology B 27, 209, 2009). Measured with Y alone, in other stacks: −0.14 V for 0.1 nm of its oxide, and −0.22 V for 0.7 nm (Zheng et al., IEEE Transactions on Electron Devices, 2022).", "limits": "There is no silicon channel, gate metal or fixed charge, and the layer was put at the interface by hand. The potentials have no explicit long-range electrostatics. PET-MAD's energies favour large dipoles more than r²SCAN's do, so it probably exaggerates differences between layers. The slab's free faces can set its gap. The melt's height is fixed by an assumed volume for each oxide, which the added thickness mostly repeats.", "note": "This is one small glass. Its step scatters from glass to glass by 0.6 to 1.2 V, depending on the layer, so only the mean of many is a prediction. A state's shares are as our DFT code divides it among the atoms, and another division would give other shares.", "caution": "Some of these results are doubtful; see the notes after them.", "zero_of_the_shifts": "The blank only adds HfO₂ to HfO₂, which should shift nothing, yet its vacuum step lies 0.26 ± 0.05 V from that of the stack with no layer, for an unknown cause. So the zero of these shifts is unsure by about that much, and those from the blank were mostly more negative than the measured ones.", "threshold_shift_of_all_cells_V": {"mean": -0.301, "standard_error": 0.07, "cells": 128, "mean_from_the_stack_with_no_layer": -0.036}, "r2SCAN": {"vacuum_step_hafnia_less_silica_eV": -0.195, "slab_gap_eV": 3.35, "highest_filled_state_shares": {"O": 0.95, "Si": 0.0, "Hf": 0.05, "Y": 0.0, "Dy": 0.0}, "lowest_empty_state_shares": {"O": 0.55, "Si": 0.44, "Hf": 0.0, "Y": 0.0, "Dy": 0.0}, "threshold_shift_V": -0.352, "largest_force_left_eV_per_angstrom": 0.116, "dopants": {"Dy": {"effective_coordination_number": 6.08, "oxygen_bond_angstrom": 2.289, "share_of_its_oxygens_on_Si": 0.37, "share_of_its_oxygens_on_Hf": 0.58}, "Y": {"effective_coordination_number": 4.94, "oxygen_bond_angstrom": 2.225, "share_of_its_oxygens_on_Si": 0.44, "share_of_its_oxygens_on_Hf": 0.56}}, "Si_O_Si_bridges": 41, "oxygens_on_one_Si": 14, "O_O_bonds": 0}, "structure_from_the_learned_potentials": {"cell_angstrom": [10.5, 10.5, 29.0], "elements": "O O Si Si O O O O O Si O O O Si Si Si O O Si O Si O O Si O Si O Si O O O O O O O Si Si O Si O Si Si Si O O O Si Si O Si O O O O Si O O Si O O O O O O Si O O O O O Si O Hf O O O O Hf Hf Hf O O O O O Hf O Hf O Hf O O O O Hf Hf O O Hf O O O Hf Hf Hf O O O O Hf O O Hf O O Hf Hf O O O O O O O O Hf O Hf O O O O Hf O O O Hf Hf O Hf O O Hf O O O O O Y O Dy O O Y Dy Dy Y Y Dy O O O O O", "tags": "01011100010100111110101100111011011000000010000101000001101110110101001122121222111121212111222212121112122211222112112212211112111212212221121211111111111111111111", "positions_angstrom": [[4.548, 9.423, 6.18], [9.684, 3.658, 9.294], [1.286, 8.733, 8.789], [2.19, 1.026, 9.181], [3.604, 1.557, 13.944], [4.898, 2.248, 11.774], [8.358, 1.677, 8.35], [8.595, 7.397, 7.643], [8.01, 4.345, 7.455], [4.445, 5.54, 10.041], [7.079, 8.586, 5.69], [3.118, 1.526, 10.365], [4.397, 6.359, 8.567], [4.321, 5.8, 7.07], [5.44, 5.405, 14.286], [2.741, 0.094, 14.066], [8.99, 8.607, 10.124], [6.215, 9.578, 14.83], [9.643, 4.653, 10.578], [0.946, 1.65, 8.332], [9.336, 7.374, 9.121], [2.76, 8.645, 8.101], [5.904, 1.447, 9.594], [3.896, 2.86, 12.953], [8.089, 6.135, 5.464], [7.242, 4.876, 6.111], [4.598, 4.104, 13.717], [4.584, 2.327, 10.07], [2.246, 9.828, 15.45], [6.336, 0.711, 5.208], [5.756, 6.05, 10.766], [3.099, 5.708, 10.994], [6.229, 2.314, 7.247], [6.721, 7.104, 20.208], [1.772, 5.483, 13.483], [0.662, 1.818, 6.721], [0.393, 9.435, 6.114], [3.767, 2.085, 8.182], [6.037, 2.273, 5.65], [2.039, 2.406, 6.145], [8.977, 3.139, 7.919], [6.831, 1.205, 8.248], [10.358, 0.142, 13.53], [0.237, 0.528, 5.815], [6.647, 10.227, 7.627], [4.456, 2.57, 5.509], [3.451, 2.866, 6.764], [8.48, 9.177, 11.606], [1.895, 8.942, 5.672], [2.027, 4.936, 11.993], [9.952, 2.892, 6.636], [6.951, 3.549, 5.138], [3.434, 4.455, 7.047], [9.718, 8.455, 5.521], [8.378, 7.651, 6.056], [4.574, 3.916, 9.776], [0.646, 4.848, 11.117], [3.227, 8.516, 6.527], [9.571, 10.269, 12.167], [8.649, 4.302, 11.811], [1.417, 0.337, 13.167], [3.613, 6.975, 6.2], [8.016, 2.859, 15.96], [8.359, 8.018, 12.758], [6.135, 9.835, 6.13], [8.953, 6.065, 10.022], [0.512, 7.299, 8.966], [10.167, 9.486, 14.678], [0.296, 9.447, 7.727], [5.799, 5.492, 6.504], [4.255, 4.519, 16.729], [1.672, 10.056, 9.731], [1.579, 0.108, 22.332], [5.414, 8.862, 21.853], [1.546, 7.101, 20.127], [0.21, 0.112, 23.805], [6.595, 5.754, 18.084], [9.416, 1.857, 23.432], [1.578, 7.108, 22.331], [9.416, 8.856, 23.435], [1.518, 8.817, 18.032], [3.963, 5.232, 18.206], [1.517, 0.014, 20.218], [9.527, 7.308, 19.888], [5.459, 7.111, 23.811], [7.902, 0.171, 18.488], [8.27, 0.107, 23.86], [5.405, 5.542, 19.703], [2.691, 1.858, 22.048], [0.231, 5.469, 19.611], [3.403, 2.016, 18.765], [4.125, 10.317, 19.511], [0.211, 7.11, 23.806], [8.27, 3.608, 23.859], [4.163, 8.856, 23.436], [6.827, 7.108, 22.337], [7.004, 4.978, 14.038], [0.163, 5.364, 21.848], [0.724, 8.323, 16.093], [7.939, 1.858, 22.049], [3.81, 9.548, 13.466], [9.485, 10.307, 19.568], [8.131, 7.048, 18.524], [1.578, 3.608, 22.331], [5.348, 8.768, 19.552], [8.27, 7.107, 23.862], [5.459, 0.11, 23.81], [7.939, 5.359, 22.048], [5.394, 3.401, 16.752], [5.097, 1.666, 19.712], [7.941, 8.857, 22.049], [5.459, 3.61, 23.811], [4.163, 5.357, 23.437], [9.292, 8.09, 17.136], [9.017, 5.118, 18.649], [4.164, 1.856, 23.438], [9.876, 1.946, 16.335], [4.142, 7.128, 19.916], [0.164, 8.862, 21.848], [5.413, 5.362, 21.854], [6.587, 0.062, 20.207], [0.21, 3.609, 23.804], [3.018, 3.609, 23.859], [6.964, 8.834, 18.22], [1.116, 3.749, 20.169], [2.904, 0.265, 17.824], [4.926, 5.756, 15.8], [6.828, 0.107, 22.338], [6.691, 1.708, 13.799], [6.445, 1.567, 18.194], [6.125, 3.606, 19.994], [3.018, 0.107, 23.86], [2.775, 7.038, 18.317], [0.163, 1.863, 21.846], [2.692, 8.858, 22.045], [2.437, 7.144, 16.088], [9.415, 5.358, 23.433], [6.827, 3.608, 22.337], [5.412, 1.863, 21.853], [1.276, 5.26, 15.462], [9.112, 2.122, 18.291], [3.018, 7.108, 23.858], [0.353, 8.895, 19.769], [2.691, 5.358, 22.047], [10.453, 6.774, 15.226], [4.302, 0.373, 16.522], [7.049, 9.838, 11.412], [1.159, 5.807, 17.864], [8.16, 8.799, 15.274], [9.781, 1.488, 14.227], [6.124, 1.35, 15.897], [1.004, 1.154, 17.388], [0.059, 3.691, 15.695], [7.265, 6.218, 12.156], [7.438, 3.669, 17.909], [4.342, 8.347, 15.378], [8.228, 3.14, 13.783], [0.437, 1.789, 19.531], [5.679, 0.128, 12.782], [2.566, 3.397, 12.223], [2.857, 4.161, 16.071], [5.378, 6.863, 13.609], [4.242, 8.373, 17.701], [8.288, 0.222, 16.478]]}, "structure_after_r2SCAN": {"cell_angstrom": [10.5, 10.5, 29.0], "elements": "O O Si Si O O O O O Si O O O Si Si Si O O Si O Si O O Si O Si O Si O O O O O O O Si Si O Si O Si Si Si O O O Si Si O Si O O O O Si O O Si O O O O O O Si O O O O O Si O Hf O O O O Hf Hf Hf O O O O O Hf O Hf O Hf O O O O Hf Hf O O Hf O O O Hf Hf Hf O O O O Hf O O Hf O O Hf Hf O O O O O O O O Hf O Hf O O O O Hf O O O Hf Hf O Hf O O Hf O O O O O Y O Dy O O Y Dy Dy Y Y Dy O O O O O", "tags": "01011100010100111110101100111011011000000010000101000001101110110101001122121222111121212111222212121112122211222112112212211112111212212221121211111111111111111111", "positions_angstrom": [[4.548, 9.423, 6.18], [9.752, 3.673, 9.233], [1.286, 8.733, 8.789], [1.944, 0.938, 9.361], [3.675, 1.812, 13.806], [4.833, 2.342, 11.553], [8.358, 1.677, 8.35], [8.595, 7.397, 7.643], [8.01, 4.345, 7.455], [4.526, 5.553, 10.003], [7.079, 8.586, 5.69], [3.01, 1.532, 10.327], [4.397, 6.359, 8.567], [4.321, 5.8, 7.07], [5.598, 5.556, 13.987], [2.929, 0.319, 13.745], [9.11, 8.684, 9.978], [6.537, 9.727, 14.381], [9.761, 4.747, 10.442], [0.946, 1.65, 8.332], [9.373, 7.406, 9.061], [2.76, 8.645, 8.101], [5.852, 1.43, 9.553], [3.942, 3.047, 12.747], [8.089, 6.135, 5.464], [7.242, 4.876, 6.111], [4.726, 4.324, 13.342], [4.469, 2.352, 9.833], [2.429, 10.072, 15.11], [6.336, 0.711, 5.208], [5.912, 5.969, 10.638], [3.227, 5.871, 10.951], [6.229, 2.314, 7.247], [7.071, 7.19, 19.697], [1.728, 5.74, 13.263], [0.662, 1.818, 6.721], [0.393, 9.435, 6.114], [3.767, 2.085, 8.182], [6.037, 2.273, 5.65], [2.039, 2.406, 6.145], [8.977, 3.139, 7.919], [6.831, 1.205, 8.248], [10.58, 0.29, 13.187], [0.237, 0.528, 5.815], [6.647, 10.227, 7.627], [4.456, 2.57, 5.509], [3.451, 2.866, 6.764], [8.635, 9.334, 11.41], [1.895, 8.942, 5.672], [2.081, 5.113, 11.843], [9.952, 2.892, 6.636], [6.951, 3.549, 5.138], [3.434, 4.455, 7.047], [9.718, 8.455, 5.521], [8.378, 7.651, 6.056], [4.507, 3.959, 9.648], [0.776, 5.019, 10.857], [3.227, 8.516, 6.527], [9.754, 10.443, 11.84], [8.816, 4.427, 11.687], [1.629, 0.486, 12.784], [3.613, 6.975, 6.2], [8.223, 2.899, 15.601], [8.53, 8.213, 12.589], [6.135, 9.835, 6.13], [8.96, 6.106, 9.922], [0.512, 7.299, 8.966], [10.409, 9.616, 14.306], [0.296, 9.447, 7.727], [5.799, 5.492, 6.504], [4.425, 4.533, 16.338], [1.525, 9.964, 9.849], [1.945, 0.173, 21.811], [5.779, 8.928, 21.332], [1.862, 7.193, 19.612], [0.576, 0.177, 23.284], [6.93, 5.822, 17.641], [9.782, 1.923, 22.912], [1.944, 7.174, 21.81], [9.782, 8.922, 22.914], [2.027, 8.978, 17.625], [4.204, 5.24, 17.835], [1.842, 0.08, 19.665], [9.831, 7.306, 19.574], [5.825, 7.176, 23.29], [8.292, 0.219, 18.065], [8.636, 0.173, 23.34], [5.705, 5.605, 19.213], [3.056, 1.923, 21.528], [0.57, 5.54, 19.168], [3.746, 2.118, 18.287], [4.474, 10.365, 18.977], [0.577, 7.176, 23.285], [8.636, 3.674, 23.338], [4.529, 8.922, 22.915], [7.193, 7.174, 21.816], [7.158, 5.113, 13.775], [0.529, 5.429, 21.327], [1.021, 8.56, 15.789], [8.304, 1.924, 21.528], [4.027, 9.825, 13.116], [9.774, 10.489, 19.314], [8.498, 7.102, 18.167], [1.944, 3.674, 21.811], [5.706, 8.82, 19.01], [8.636, 7.173, 23.341], [5.825, 0.175, 23.289], [8.305, 5.424, 21.527], [5.571, 3.418, 16.333], [5.431, 1.709, 19.222], [8.307, 8.923, 21.528], [5.825, 3.675, 23.29], [4.528, 5.423, 22.916], [9.939, 8.57, 17.253], [9.37, 5.191, 18.17], [4.529, 1.922, 22.917], [10.126, 2.037, 15.942], [4.481, 7.214, 19.478], [0.53, 8.928, 21.328], [5.778, 5.428, 21.333], [6.93, 0.074, 19.687], [0.576, 3.675, 23.283], [3.384, 3.674, 23.338], [7.366, 8.863, 17.64], [1.478, 3.824, 19.66], [3.166, 0.399, 17.402], [5.086, 5.822, 15.493], [7.194, 0.172, 21.817], [6.839, 1.89, 13.412], [6.79, 1.602, 17.74], [6.448, 3.668, 19.493], [3.384, 0.173, 23.339], [3.131, 7.132, 17.874], [0.529, 1.928, 21.326], [3.058, 8.924, 21.524], [2.646, 7.342, 15.636], [9.781, 5.423, 22.913], [7.193, 3.674, 21.816], [5.778, 1.929, 21.332], [1.365, 5.447, 15.26], [9.386, 2.19, 17.881], [3.383, 7.173, 23.338], [0.581, 8.975, 19.189], [3.056, 5.424, 21.526], [10.443, 7.009, 15.186], [4.624, 0.257, 16.112], [7.225, 9.963, 11.086], [1.482, 5.92, 17.407], [8.411, 8.89, 14.958], [10.019, 1.649, 13.846], [6.399, 1.37, 15.513], [1.259, 1.263, 16.942], [0.18, 3.853, 15.362], [7.442, 6.372, 11.96], [7.718, 3.737, 17.5], [4.63, 8.575, 14.99], [8.404, 3.274, 13.51], [0.721, 1.864, 19.095], [5.843, 0.366, 12.35], [2.559, 3.566, 12.098], [2.992, 4.29, 15.681], [5.6, 7.044, 13.352], [4.711, 8.276, 17.227], [8.606, 0.325, 16.028]]}, "notes_on_the_results": {"known_limit": "Where our DFT code holds a lanthanide's 4f shell in the core, it uses pslibrary's PAW files with an added f projector. That projector was set by agreement with VASP, so a repeat in VASP isn't wholly independent. "}, "run_times": ["melt and quench of 2 cells with the learned potential PET-MAD, 64 runs (164 atoms): 2,441 to 5,552 s each on 4 vCPUs (AMD EPYC, Intel Xeon).", "r²SCAN relaxation in our DFT code, 128 runs (164 atoms): 108 to 2,228 s each on 16 vCPUs (AMD EPYC, Intel Xeon).", "HSE06 single point in our DFT code, 4 runs (164 atoms): 458 to 1,429 s each on 16 vCPUs (AMD EPYC, Intel Xeon)."]}